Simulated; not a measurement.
{"material": "amorphous Ga₂O₃ on SiGe", "family": "amorphous insulators on silicon, germanium and other cubic channels", "design": {"channel": "SiGe", "host": "Ga", "guest": null, "share": 0.3, "nitrogen": 0}, "what": "one periodic stack of amorphous Ga₂O₃ and SiGe(001), with two interfaces", "formula": "Ga58Ge44O103Si44", "method": "A stack is periodic, with two abrupt interfaces on SiGe(001), and has no native oxide, interlayer, hydrogen or fixed charge. The insulator has just enough extra anions to take the electrons of the faces' cut bonds. The channel is an unstrained, ordered cell of eight atoms, and not a random alloy. The insulator was melted and quenched between the faces by the learned potential PET-MAD, with every mass set to 25 u, under restraints that keep the channel whole, its back bonds free of anions, the anions apart and the film unpolarised. Then r²SCAN relaxed it for up to about eight steps at one k-point, with the channel's inner planes held, and lined up the two sides by the potentials at their atoms. The insulator's edges are medians over 6 cells of the glass alone, which PET-MAD quenched and r²SCAN relaxed. They are from PBE0 with 1/ε∞ of exact exchange, in one snapshot of PET-MAD's zero-point and 300 K vibrations. The channel's edges are HSE06's at r²SCAN's lattice, with the valence edge raised as spin–orbit coupling raises r²SCAN's. The code is our DFT code, but for the channel's lattice and spin–orbit shift and the glass's ε∞, which are VASP's.", "check_against_measurements": {"summary": "This method failed its check, against internal photoemission from one group on 12 channels and photoemission from seven groups on silicon. Between channels, a change in the insulator's conduction edge over the channel's valence edge was 0.68 eV off (root mean square), where 0.5 was allowed and predicting no change gives 0.70. A change of insulator was 0.69 eV off for electrons, against 0.64, and 0.87 for holes, against 0.92. Without silica, both were about twice as far off as predicting no change. Against internal photoemission, the conduction edges of insulators other than silica lay 0.5 eV too low on silicon, on average, and 0.5 eV too high on germanium. Barriers for holes were 0.7 eV too high on average, and Al₂O₃'s and HfO₂'s on silicon 0.9 to 2.3 eV too high. Nine of the alloy channels weren't compared, SiGe among them. The channel's gap, which the barrier for electrons subtracts, is unchecked, as are the density, the permittivity and the bonds.", "properties": {}}, "caveats": ["The potential feels no long-range field, and it sets where the ions near the interface end up, and so the interface's dipole. Melting eight pairs again in r²SCAN moved their mean barriers by up to 0.7 eV, and the standard errors leave that out.", "A stack has a gap if r²SCAN gives it over 0.3 eV at its one k-point. The others are averaged in, and the mean is unsound if they are the majority.", "By our own rule, a cell is partly crystallised if its cations' strongest Bragg peak is over half a perfect crystal's. Glassy ones have 0.15 to 0.4 of it, and some lie between.", "The hybrid's gaps of these glasses can miss those of real films by about 2 eV either way. Silica's is 9.9 eV against a measured 8.9 (Afanas'ev and Stesmans, 2000)."], "this_stack": {"electron_barrier_ev": null, "hole_barrier_ev": null, "r2scan_gap_at_one_k_point_ev": 0.039}, "mean_of_all_stacks": {"electron_barrier_ev": null, "hole_barrier_ev": null, "percent_with_a_gap": 20.0}, "partly_crystallised": false, "strongest_bragg_peak_of_the_cations": 0.215, "mean_atom_of_the_channel_faces": {"bonds_to_insulator_anions": 1.938, "bonds_to_insulator_cations": 0.0, "bonds_along_the_face": 0.0, "share_with_under_four_bonds": 0.062}, "largest_force_left_ev_angstrom": 0.102, "quench_ps": 13.8, "structure_from_learned_potential": {"lattice_angstrom": [[11.106, 0.0, 0.0], [0.0, 11.106, 0.0], [0.0, 0.0, 32.661]], "sites_fractional": [["Si", 0.9988, 0.9732, 0.4209], ["Ge", 0.2804, 0.2553, 0.4267], ["Si", 0.9809, 0.4608, 0.4316], ["Ge", 0.2616, 0.7646, 0.4269], ["Si", 0.4885, 0.9563, 0.4264], ["Ge", 0.7607, 0.2653, 0.4226], ["Si", 0.4935, 0.4624, 0.4326], ["Ge", 0.7826, 0.781, 0.4299], ["Si", 0.1247, 0.3686, 0.3864], ["Ge", 0.3887, 0.1088, 0.3846], ["Si", 0.1247, 0.8632, 0.3785], ["Ge", 0.3838, 0.6123, 0.3901], ["Si", 0.619, 0.3766, 0.3813], ["Ge", 0.8826, 0.1176, 0.3834], ["Si", 0.6281, 0.8645, 0.3826], ["Ge", 0.8872, 0.6194, 0.389], ["Si", 0.0048, 0.2477, 0.3414], ["Ge", 0.2473, 0.0004, 0.3404], ["Si", 0.9996, 0.7399, 0.34], ["Ge", 0.2471, 0.5011, 0.3435], ["Si", 0.5019, 0.2451, 0.3407], ["Ge", 0.7448, 0.0005, 0.3409], ["Si", 0.5013, 0.7398, 0.3423], ["Ge", 0.7496, 0.5059, 0.3423], ["Si", 0.1223, 0.125, 0.2975], ["Ge", 0.3778, 0.375, 0.2975], ["Si", 0.1223, 0.625, 0.2975], ["Ge", 0.3778, 0.875, 0.2975], ["Si", 0.6223, 0.125, 0.2975], ["Ge", 0.8778, 0.375, 0.2975], ["Si", 0.6223, 0.625, 0.2975], ["Ge", 0.8778, 0.875, 0.2975], ["Si", 0.0027, 0.0, 0.255], ["Ge", 0.2472, 0.25, 0.255], ["Si", 0.0027, 0.5, 0.255], ["Ge", 0.2472, 0.75, 0.255], ["Si", 0.5027, 0.0, 0.255], ["Ge", 0.7472, 0.25, 0.255], ["Si", 0.5027, 0.5, 0.255], ["Ge", 0.7472, 0.75, 0.255], ["Si", 0.1223, 0.375, 0.2125], ["Ge", 0.3778, 0.125, 0.2125], ["Si", 0.1223, 0.875, 0.2125], ["Ge", 0.3778, 0.625, 0.2125], ["Si", 0.6223, 0.375, 0.2125], ["Ge", 0.8778, 0.125, 0.2125], ["Si", 0.6223, 0.875, 0.2125], ["Ge", 0.8778, 0.625, 0.2125], ["Si", 0.0027, 0.25, 0.17], ["Ge", 0.2472, 0.0, 0.17], ["Si", 0.0027, 0.75, 0.17], ["Ge", 0.2472, 0.5, 0.17], ["Si", 0.5027, 0.25, 0.17], ["Ge", 0.7472, 0.0, 0.17], ["Si", 0.5027, 0.75, 0.17], ["Ge", 0.7472, 0.5, 0.17], ["Si", 0.1223, 0.125, 0.1275], ["Ge", 0.3778, 0.375, 0.1275], ["Si", 0.1223, 0.625, 0.1275], ["Ge", 0.3778, 0.875, 0.1275], ["Si", 0.6223, 0.125, 0.1275], ["Ge", 0.8778, 0.375, 0.1275], ["Si", 0.6223, 0.625, 0.1275], ["Ge", 0.8778, 0.875, 0.1275], ["Si", 0.0036, 0.0007, 0.0859], ["Ge", 0.2463, 0.2548, 0.0837], ["Si", 0.0036, 0.5023, 0.0876], ["Ge", 0.25, 0.7443, 0.0833], ["Si", 0.5035, 0.0044, 0.0873], ["Ge", 0.7445, 0.2542, 0.0835], ["Si", 0.5027, 0.5008, 0.0811], ["Ge", 0.7458, 0.7504, 0.0852], ["Si", 0.12, 0.3881, 0.0431], ["Ge", 0.3934, 0.1391, 0.0451], ["Si", 0.1246, 0.879, 0.0443], ["Ge", 0.3741, 0.6202, 0.0354], ["Si", 0.6293, 0.384, 0.0366], ["Ge", 0.8824, 0.1266, 0.0445], ["Si", 0.6203, 0.8804, 0.0454], ["Ge", 0.8837, 0.6275, 0.0467], ["Si", 0.9909, 0.2685, 0.0059], ["Ge", 0.2849, 0.985, 0.0082], ["Si", 0.0069, 0.7478, 0.0052], ["Ge", 0.196, 0.5236, 0.9843], ["Si", 0.5237, 0.2407, 0.9962], ["Ge", 0.7324, 0.0237, 0.0027], ["Si", 0.4893, 0.7748, 0.0028], ["Ge", 0.7978, 0.489, 0.9965], ["Ga", 0.9814, 0.4843, 0.5271], ["O", 0.3759, 0.5526, 0.8005], ["O", 0.9102, 0.333, 0.542], ["Ga", 0.7435, 0.8759, 0.845], ["Ga", 0.0338, 0.2181, 0.5599], ["Ga", 0.017, 0.0098, 0.8632], ["O", 0.0002, 0.3266, 0.7928], ["Ga", 0.8507, 0.3988, 0.7854], ["O", 0.2389, 0.2213, 0.4803], ["O", 0.2168, 0.9489, 0.7374], ["O", 0.0228, 0.0871, 0.524], ["Ga", 0.1438, 0.3946, 0.7735], ["O", 0.2918, 0.9376, 0.8817], ["Ga", 0.2349, 0.0495, 0.6244], ["O", 0.57, 0.0005, 0.4638], ["O", 0.8518, 0.856, 0.5561], ["O", 0.4292, 0.7242, 0.8996], ["O", 0.4801, 0.945, 0.7412], ["Ga", 0.7829, 0.7339, 0.5293], ["Ga", 0.5698, 0.7808, 0.9158], ["O", 0.5475, 0.3121, 0.6204], ["O", 0.6281, 0.6518, 0.5497], ["O", 0.4515, 0.7994, 0.6684], ["Ga", 0.4844, 0.4955, 0.8441], ["Ga", 0.2233, 0.6281, 0.512], ["O", 0.5841, 0.6232, 0.8306], ["O", 0.9216, 0.3668, 0.8884], ["Ga", 0.9584, 0.5176, 0.9123], ["O", 0.3976, 0.1435, 0.8874], ["O", 0.3015, 0.501, 0.4914], ["Ga", 0.3157, 0.7796, 0.8664], ["Ga", 0.4316, 0.2687, 0.7936], ["O", 0.5317, 0.3999, 0.7675], ["Ga", 0.7681, 0.3215, 0.6792], ["O", 0.9749, 0.5302, 0.6911], ["O", 0.6463, 0.2406, 0.9061], ["O", 0.2148, 0.6447, 0.8612], ["O", 0.1559, 0.1795, 0.8793], ["Ga", 0.6078, 0.1052, 0.5019], ["O", 0.9877, 0.9641, 0.7509], ["O", 0.2847, 0.982, 0.5194], ["O", 0.7611, 0.3021, 0.8233], ["Ga", 0.7631, 0.8819, 0.6659], ["Ga", 0.4733, 0.2008, 0.659], ["O", 0.3599, 0.3594, 0.5625], ["O", 0.6937, 0.2364, 0.4725], ["O", 0.7544, 0.106, 0.5325], ["O", 0.9007, 0.8925, 0.8731], ["Ga", 0.8399, 0.9005, 0.758], ["Ga", 0.5515, 0.8104, 0.7134], ["Ga", 0.6043, 0.0037, 0.7729], ["O", 0.8407, 0.5536, 0.9499], ["O", 0.7204, 0.7521, 0.4778], ["O", 0.1422, 0.3512, 0.7134], ["Ga", 0.3927, 0.0061, 0.9199], ["Ga", 0.79, 0.14, 0.8236], ["O", 0.4499, 0.4456, 0.6935], ["O", 0.9191, 0.2624, 0.6659], ["Ga", 0.3518, 0.6602, 0.6615], ["O", 0.7108, 0.0383, 0.8606], ["O", 0.1299, 0.3518, 0.546], ["O", 0.3889, 0.8745, 0.9869], ["O", 0.6284, 0.231, 0.6894], ["O", 0.904, 0.9661, 0.672], ["O", 0.5761, 0.5105, 0.4693], ["Ga", 0.5051, 0.7399, 0.8002], ["Ga", 0.6621, 0.0769, 0.9129], ["O", 0.0435, 0.9972, 0.9205], ["Ga", 0.8451, 0.5979, 0.6569], ["O", 0.6696, 0.4818, 0.8839], ["O", 0.8807, 0.3504, 0.9897], ["O", 0.3433, 0.7853, 0.8095], ["O", 0.7805, 0.3431, 0.7377], ["Ga", 0.2321, 0.491, 0.8827], ["O", 0.4081, 0.3466, 0.443], ["O", 0.115, 0.0573, 0.6663], ["Ga", 0.1184, 0.9024, 0.78], ["O", 0.5031, 0.1564, 0.5389], ["O", 0.5834, 0.7292, 0.969], ["Ga", 0.2313, 0.6456, 0.8017], ["Ga", 0.1684, 0.0639, 0.4958], ["O", 0.054, 0.7695, 0.7114], ["Ga", 0.496, 0.9227, 0.6296], ["O", 0.9372, 0.1486, 0.8495], ["Ga", 0.2384, 0.3271, 0.6013], ["O", 0.1871, 0.7397, 0.4732], ["O", 0.7035, 0.8867, 0.7252], ["O", 0.3792, 0.8707, 0.4409], ["O", 0.3909, 0.4568, 0.8936], ["Ga", 0.7528, 0.3447, 0.8793], ["O", 0.5979, 0.8775, 0.8119], ["O", 0.1278, 0.493, 0.9296], ["O", 0.4636, 0.5916, 0.6221], ["O", 0.1077, 0.6584, 0.9867], ["O", 0.0782, 0.217, 0.9715], ["O", 0.8686, 0.3711, 0.4434], ["O", 0.8299, 0.5698, 0.5216], ["O", 0.8981, 0.8916, 0.4448], ["Ga", 0.4374, 0.531, 0.7449], ["Ga", 0.1401, 0.1254, 0.9324], ["O", 0.7456, 0.721, 0.6688], ["O", 0.158, 0.4036, 0.8419], ["O", 0.915, 0.6298, 0.8719], ["O", 0.6517, 0.3767, 0.543], ["Ga", 0.5494, 0.4627, 0.6469], ["O", 0.9276, 0.6077, 0.6101], ["O", 0.1361, 0.9984, 0.8255], ["O", 0.1132, 0.4202, 0.6236], ["Ga", 0.2661, 0.3589, 0.5133], ["O", 0.1904, 0.6442, 0.6476], ["Ga", 0.0374, 0.3852, 0.6723], ["O", 0.3024, 0.3457, 0.765], ["Ga", 0.308, 0.3261, 0.7053], ["O", 0.1266, 0.5593, 0.7661], ["Ga", 0.2736, 0.0828, 0.8483], ["O", 0.9246, 0.1179, 0.5931], ["O", 0.4519, 0.2886, 0.9573], ["O", 0.8364, 0.7984, 0.8031], ["O", 0.0407, 0.4979, 0.4743], ["O", 0.3437, 0.1184, 0.7985], ["O", 0.7195, 0.4689, 0.6585], ["O", 0.1691, 0.1752, 0.595], ["O", 0.4764, 0.8539, 0.5797], ["O", 0.3038, 0.6192, 0.7153], ["O", 0.7788, 0.0057, 0.9486], ["O", 0.9199, 0.8143, 0.9734], ["Ga", 0.0879, 0.5868, 0.6071], ["Ga", 0.5146, 0.297, 0.5646], ["Ga", 0.4675, 0.2943, 0.8993], ["Ga", 0.0663, 0.9269, 0.6989], ["O", 0.7058, 0.7611, 0.885], ["Ga", 0.8848, 0.0116, 0.5486], ["O", 0.3958, 0.1794, 0.7139], ["O", 0.5482, 0.9555, 0.9231], ["O", 0.274, 0.0549, 0.9576], ["Ga", 0.961, 0.1037, 0.6466], ["Ga", 0.0355, 0.2909, 0.8512], ["O", 0.6425, 0.9703, 0.6457], ["Ga", 0.7391, 0.6072, 0.8569], ["Ga", 0.9498, 0.6759, 0.8167], ["Ga", 0.6233, 0.2847, 0.7435], ["O", 0.4911, 0.3275, 0.8425], ["O", 0.5303, 0.6803, 0.7472], ["Ga", 0.4829, 0.6869, 0.5728], ["O", 0.3216, 0.2897, 0.6496], ["O", 0.2337, 0.8977, 0.6062], ["O", 0.0914, 0.7561, 0.8049], ["Ga", 0.1265, 0.6249, 0.7073], ["O", 0.0966, 0.593, 0.5499], ["O", 0.404, 0.0618, 0.6366], ["O", 0.6192, 0.1314, 0.9848], ["O", 0.3305, 0.7052, 0.5488], ["Ga", 0.666, 0.5233, 0.5151], ["Ga", 0.9043, 0.9064, 0.9291], ["O", 0.5714, 0.167, 0.7792], ["Ga", 0.7718, 0.2718, 0.5229], ["O", 0.102, 0.0417, 0.4459], ["Ga", 0.3121, 0.8735, 0.5581], ["Ga", 0.3467, 0.0464, 0.7443], ["O", 0.7695, 0.0398, 0.7805], ["O", 0.8359, 0.5532, 0.8042]]}, "structure_after_r2scan": {"lattice_angstrom": [[11.106, 0.0, 0.0], [0.0, 11.106, 0.0], [0.0, 0.0, 32.661]], "sites_fractional": [["Si", 0.9959, 0.9735, 0.4186], ["Ge", 0.2751, 0.2568, 0.4246], ["Si", 0.976, 0.4651, 0.4328], ["Ge", 0.2578, 0.766, 0.4244], ["Si", 0.4844, 0.958, 0.4232], ["Ge", 0.7568, 0.2663, 0.4202], ["Si", 0.4894, 0.4631, 0.4285], ["Ge", 0.7755, 0.7851, 0.4272], ["Si", 0.1208, 0.3719, 0.3871], ["Ge", 0.3835, 0.1114, 0.3832], ["Si", 0.1228, 0.8633, 0.3767], ["Ge", 0.3804, 0.6145, 0.3884], ["Si", 0.6185, 0.3766, 0.3789], ["Ge", 0.8794, 0.1198, 0.3825], ["Si", 0.6252, 0.8661, 0.3801], ["Ge", 0.8838, 0.6214, 0.3893], ["Si", 0.0038, 0.2494, 0.3413], ["Ge", 0.2462, 0.9995, 0.3394], ["Si", 0.9974, 0.7391, 0.3395], ["Ge", 0.2454, 0.4997, 0.3429], ["Si", 0.5001, 0.2447, 0.3398], ["Ge", 0.7447, 0.0005, 0.3398], ["Si", 0.4998, 0.7398, 0.3412], ["Ge", 0.7506, 0.5062, 0.3415], ["Si", 0.1223, 0.125, 0.2975], ["Ge", 0.3778, 0.375, 0.2975], ["Si", 0.1223, 0.625, 0.2975], ["Ge", 0.3778, 0.875, 0.2975], ["Si", 0.6223, 0.125, 0.2975], ["Ge", 0.8778, 0.375, 0.2975], ["Si", 0.6223, 0.625, 0.2975], ["Ge", 0.8778, 0.875, 0.2975], ["Si", 0.0027, 0.0, 0.255], ["Ge", 0.2472, 0.25, 0.255], ["Si", 0.0027, 0.5, 0.255], ["Ge", 0.2472, 0.75, 0.255], ["Si", 0.5027, 0.0, 0.255], ["Ge", 0.7472, 0.25, 0.255], ["Si", 0.5027, 0.5, 0.255], ["Ge", 0.7472, 0.75, 0.255], ["Si", 0.1223, 0.375, 0.2125], ["Ge", 0.3778, 0.125, 0.2125], ["Si", 0.1223, 0.875, 0.2125], ["Ge", 0.3778, 0.625, 0.2125], ["Si", 0.6223, 0.375, 0.2125], ["Ge", 0.8778, 0.125, 0.2125], ["Si", 0.6223, 0.875, 0.2125], ["Ge", 0.8778, 0.625, 0.2125], ["Si", 0.0027, 0.25, 0.17], ["Ge", 0.2472, 0.0, 0.17], ["Si", 0.0027, 0.75, 0.17], ["Ge", 0.2472, 0.5, 0.17], ["Si", 0.5027, 0.25, 0.17], ["Ge", 0.7472, 0.0, 0.17], ["Si", 0.5027, 0.75, 0.17], ["Ge", 0.7472, 0.5, 0.17], ["Si", 0.1223, 0.125, 0.1275], ["Ge", 0.3778, 0.375, 0.1275], ["Si", 0.1223, 0.625, 0.1275], ["Ge", 0.3778, 0.875, 0.1275], ["Si", 0.6223, 0.125, 0.1275], ["Ge", 0.8778, 0.375, 0.1275], ["Si", 0.6223, 0.625, 0.1275], ["Ge", 0.8778, 0.875, 0.1275], ["Si", 0.9983, 0.004, 0.0849], ["Ge", 0.2453, 0.2543, 0.0845], ["Si", 0.9976, 0.5068, 0.0871], ["Ge", 0.2438, 0.7512, 0.085], ["Si", 0.5001, 0.0072, 0.0864], ["Ge", 0.7426, 0.2554, 0.0827], ["Si", 0.5034, 0.5006, 0.0823], ["Ge", 0.7451, 0.7519, 0.084], ["Si", 0.1184, 0.3874, 0.0453], ["Ge", 0.3857, 0.1382, 0.0427], ["Si", 0.1163, 0.8785, 0.0431], ["Ge", 0.3755, 0.627, 0.0415], ["Si", 0.6237, 0.3832, 0.0351], ["Ge", 0.8802, 0.1315, 0.0412], ["Si", 0.6161, 0.8826, 0.044], ["Ge", 0.8799, 0.6284, 0.0423], ["Si", 0.9882, 0.2797, 0.0036], ["Ge", 0.2715, 0.986, 0.0071], ["Si", 0.0155, 0.7389, 0.0013], ["Ge", 0.2217, 0.5249, 0.9974], ["Si", 0.5158, 0.2409, 0.9944], ["Ge", 0.7236, 0.0271, 0.0013], ["Si", 0.4767, 0.7788, 0.0039], ["Ge", 0.7854, 0.4897, 0.9931], ["Ga", 0.9556, 0.4993, 0.5315], ["O", 0.3633, 0.5634, 0.8005], ["O", 0.9047, 0.3348, 0.5387], ["Ga", 0.7191, 0.8712, 0.8448], ["Ga", 0.0261, 0.2164, 0.5575], ["Ga", 0.9907, 0.0073, 0.8607], ["O", 0.9849, 0.3143, 0.7874], ["Ga", 0.8389, 0.3914, 0.7786], ["O", 0.2365, 0.2191, 0.4778], ["O", 0.1879, 0.9525, 0.7367], ["O", 0.0132, 0.0881, 0.5202], ["Ga", 0.128, 0.393, 0.7725], ["O", 0.2711, 0.9407, 0.8793], ["Ga", 0.2202, 0.0392, 0.623], ["O", 0.5685, 0.0042, 0.4594], ["O", 0.8408, 0.856, 0.5512], ["O", 0.4182, 0.7259, 0.8865], ["O", 0.4596, 0.9507, 0.7407], ["Ga", 0.7591, 0.7397, 0.5258], ["Ga", 0.5349, 0.7928, 0.9159], ["O", 0.5365, 0.3048, 0.6181], ["O", 0.6095, 0.654, 0.5452], ["O", 0.4388, 0.7967, 0.6669], ["Ga", 0.4635, 0.5014, 0.8469], ["Ga", 0.2112, 0.6224, 0.5081], ["O", 0.5734, 0.6207, 0.8299], ["O", 0.8869, 0.358, 0.8807], ["Ga", 0.9257, 0.5064, 0.9067], ["O", 0.3647, 0.1517, 0.8849], ["O", 0.2871, 0.4951, 0.4861], ["Ga", 0.2846, 0.7836, 0.8631], ["Ga", 0.4096, 0.2765, 0.7928], ["O", 0.5166, 0.3995, 0.7648], ["Ga", 0.7487, 0.311, 0.6764], ["O", 0.9648, 0.528, 0.6814], ["O", 0.6215, 0.2341, 0.9006], ["O", 0.19, 0.6456, 0.8579], ["O", 0.1252, 0.1773, 0.8757], ["Ga", 0.6034, 0.1061, 0.4987], ["O", 0.9553, 0.9527, 0.7483], ["O", 0.2747, 0.9737, 0.5158], ["O", 0.7378, 0.2996, 0.8162], ["Ga", 0.7496, 0.8677, 0.6596], ["Ga", 0.457, 0.1934, 0.6578], ["O", 0.3562, 0.3582, 0.5596], ["O", 0.6884, 0.2391, 0.4697], ["O", 0.7484, 0.1072, 0.5291], ["O", 0.8799, 0.8844, 0.871], ["Ga", 0.8037, 0.8945, 0.7545], ["Ga", 0.5255, 0.8133, 0.715], ["Ga", 0.5614, 0.0066, 0.781], ["O", 0.8027, 0.5463, 0.9426], ["O", 0.7038, 0.7646, 0.4739], ["O", 0.1267, 0.3456, 0.7109], ["Ga", 0.3677, 0.0168, 0.9173], ["Ga", 0.7653, 0.1355, 0.8184], ["O", 0.4353, 0.4443, 0.6909], ["O", 0.9019, 0.2571, 0.6617], ["Ga", 0.3395, 0.6566, 0.6592], ["O", 0.6908, 0.0356, 0.858], ["O", 0.1296, 0.3433, 0.5459], ["O", 0.373, 0.873, 0.9866], ["O", 0.6062, 0.2236, 0.6878], ["O", 0.8871, 0.9599, 0.6675], ["O", 0.5679, 0.5127, 0.4658], ["Ga", 0.4739, 0.7295, 0.802], ["Ga", 0.6465, 0.0752, 0.9119], ["O", 0.0139, 0.0054, 0.9179], ["Ga", 0.8353, 0.5777, 0.6448], ["O", 0.6278, 0.4715, 0.8842], ["O", 0.8814, 0.3611, 0.9848], ["O", 0.3103, 0.7893, 0.8056], ["O", 0.7632, 0.3251, 0.7335], ["Ga", 0.1981, 0.4901, 0.88], ["O", 0.4053, 0.3463, 0.4378], ["O", 0.0976, 0.0517, 0.6634], ["Ga", 0.0882, 0.8955, 0.7781], ["O", 0.4957, 0.1548, 0.5348], ["O", 0.5508, 0.7248, 0.9659], ["Ga", 0.2047, 0.6473, 0.7993], ["Ga", 0.1619, 0.064, 0.4941], ["O", 0.0439, 0.7662, 0.7069], ["Ga", 0.4856, 0.9181, 0.6279], ["O", 0.9149, 0.1409, 0.8409], ["Ga", 0.2333, 0.3153, 0.5977], ["O", 0.1788, 0.7363, 0.4693], ["O", 0.6913, 0.8517, 0.7156], ["O", 0.3751, 0.8724, 0.4371], ["O", 0.3585, 0.4569, 0.8923], ["Ga", 0.7195, 0.3406, 0.8723], ["O", 0.5628, 0.8734, 0.8148], ["O", 0.0818, 0.4848, 0.9185], ["O", 0.4507, 0.587, 0.6197], ["O", 0.124, 0.6516, 0.9863], ["O", 0.0752, 0.2273, 0.9692], ["O", 0.8643, 0.3718, 0.4398], ["O", 0.8104, 0.5773, 0.5169], ["O", 0.8932, 0.8928, 0.4414], ["Ga", 0.4194, 0.5287, 0.744], ["Ga", 0.1174, 0.1273, 0.9301], ["O", 0.7524, 0.7137, 0.6442], ["O", 0.139, 0.398, 0.8355], ["O", 0.8649, 0.6095, 0.8629], ["O", 0.6425, 0.3752, 0.5403], ["Ga", 0.5335, 0.4553, 0.6447], ["O", 0.9209, 0.5498, 0.5974], ["O", 0.1121, 0.9895, 0.8237], ["O", 0.1123, 0.4069, 0.6226], ["Ga", 0.2592, 0.3566, 0.5114], ["O", 0.1789, 0.639, 0.6438], ["Ga", 0.0241, 0.3762, 0.6691], ["O", 0.2905, 0.3573, 0.7617], ["Ga", 0.2922, 0.3259, 0.7024], ["O", 0.1184, 0.5558, 0.7608], ["Ga", 0.2442, 0.0841, 0.8455], ["O", 0.9161, 0.1163, 0.5897], ["O", 0.4407, 0.2851, 0.9555], ["O", 0.7993, 0.7964, 0.8006], ["O", 0.0232, 0.5032, 0.4769], ["O", 0.3156, 0.1248, 0.7964], ["O", 0.7054, 0.4588, 0.654], ["O", 0.1644, 0.1632, 0.5912], ["O", 0.4605, 0.8492, 0.5781], ["O", 0.2906, 0.6157, 0.7118], ["O", 0.7604, 0.9931, 0.9468], ["O", 0.934, 0.7919, 0.9649], ["Ga", 0.0853, 0.5679, 0.6043], ["Ga", 0.5081, 0.2918, 0.5626], ["Ga", 0.4423, 0.2976, 0.8979], ["Ga", 0.0422, 0.9245, 0.6971], ["O", 0.6798, 0.7708, 0.8894], ["Ga", 0.8769, 0.0112, 0.5455], ["O", 0.3716, 0.1758, 0.712], ["O", 0.5216, 0.9636, 0.921], ["O", 0.2494, 0.0504, 0.9557], ["Ga", 0.9444, 0.0985, 0.6437], ["Ga", 0.0102, 0.2875, 0.8464], ["O", 0.6349, 0.9654, 0.6394], ["Ga", 0.6976, 0.6136, 0.8696], ["Ga", 0.9093, 0.668, 0.8094], ["Ga", 0.6041, 0.2789, 0.7424], ["O", 0.4682, 0.3334, 0.8413], ["O", 0.5058, 0.682, 0.7477], ["Ga", 0.4675, 0.6832, 0.5711], ["O", 0.3133, 0.2852, 0.647], ["O", 0.2161, 0.8899, 0.6028], ["O", 0.0554, 0.7478, 0.8009], ["Ga", 0.1129, 0.6212, 0.704], ["O", 0.0927, 0.5913, 0.5479], ["O", 0.3898, 0.0539, 0.6351], ["O", 0.615, 0.1355, 0.9806], ["O", 0.3201, 0.7003, 0.5443], ["Ga", 0.6506, 0.5222, 0.5132], ["Ga", 0.8882, 0.8976, 0.9273], ["O", 0.5432, 0.1703, 0.7803], ["Ga", 0.7659, 0.2733, 0.5206], ["O", 0.1001, 0.0406, 0.4434], ["Ga", 0.2985, 0.8674, 0.5555], ["Ga", 0.3187, 0.0481, 0.7435], ["O", 0.7292, 0.0325, 0.7758], ["O", 0.8466, 0.5497, 0.7789]]}, "definitions": "The barrier for holes is the channel's valence edge less the insulator's, and that for electrons is the insulator's conduction edge less the channel's. By our own rule, the glass's valence edge passes over one filled level for every 20 anions, which in oxides usually puts it 0.2 to 0.7 eV under the highest, and with nitrogen can put it further. Its conduction edge passes over up to as many empty levels that are spread over fewer than ten atoms.", "notes_on_the_results": {"why_null": "Most of this design's stacks have no gap, so charge can cross their interfaces and pin the line-up. The mean barriers are left null, as are those of each stack with no gap."}, "run_times": ["r²SCAN and HSE06 on the channel's crystal in our DFT code (8 atoms): 40 s on 16 vCPUs (AMD EPYC).", "melt, quench and vibrations of the glass with PET-MAD, 6 runs (125 atoms): 2,142 to 2,286 s each on 4 vCPUs (AMD EPYC).", "r²SCAN relaxation of the glass in our DFT code, 6 runs (125 atoms): 135 to 645 s each on 16 vCPUs (AMD EPYC, Intel Xeon).", "levels of the glass in our DFT code, once with HSE06 and twice with dielectric-dependent PBE0, 6 runs (125 atoms): 434 to 827 s each on 16 vCPUs (AMD EPYC).", "melt and quench of the insulator on the channel with PET-MAD, 10 runs (249 atoms): 562 to 6,340 s each on 16 vCPUs (AMD EPYC, Intel Xeon).", "r²SCAN relaxation of the stack in our DFT code, 10 runs (249 atoms): 176 to 608 s each on 16 vCPUs (AMD EPYC, Intel Xeon)."]}